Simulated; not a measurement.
{"formula": "Li3RhO4", "space_group": "C2/m", "property": "magnetic ground state among collinear orders", "method": {"name": "r²SCAN", "program": "dft", "known_error": "On insulators without a U in our tests, it told rightly whether a magnet has a net moment or is an antiferromagnet in 124 of 135, missed measured ordered moments by 0.4 μB on average, and gave an order to 9 of 22 that really have none. Its competing phases and elements may have used any of our builds. Put on one zero, their energies agreed within 0.13 meV per atom in nine of ten, but about one magnetic run in fifty ended in another state."}, "notes": ["The moments are spins alone, and a site's is that within a sphere whose radius is about 0.4 of its atom's shortest bond. That holds only a third to three quarters of a 4d or 5d ion's spin.", "A label such as O1 counts that element's sites, in the structure's order."], "caution": "Some of these results are doubtful; see the notes after them.", "structure": {"cell": {"a": 9.658, "b": 2.994, "c": 4.97, "beta": 102.58}, "sites": [["Li", "2a", 0, 0, 0], ["Li", "4i", 0.2521, 0, 0.7645], ["Rh", "2d", 0, 0.5, 0.5], ["O", "4i", 0.1145, 0, 0.3883], ["O", "4i", 0.3807, 0, 0.1458]], "relaxed_in": "r²SCAN", "starting_structure": "a calculated one from the Open Quantum Materials Database"}, "values": {"magnetic_order": "antiferromagnetic", "kind_of_order_is_decided_in_this_method": true, "net_moment_μB_per_formula_unit": 0.0, "site_moments_μB": {"Rh": [0.86, -0.86], "O1": [0.04, -0.04], "O2": [0.32, -0.32]}, "list_of_orders": [{"order": "the ground state's order (spins opposed in none of the Rh–Rh pairs at 2.99 Å, all at 4.97 Å and none at 5.06 Å)", "energy_meV_per_magnetic_atom": -7.8}, {"order": "spins opposed in none of the Rh–Rh pairs at 2.99 Å, all at 4.97 Å and half at 5.06 Å", "energy_meV_per_magnetic_atom": -5.6}, {"order": "spins opposed in half of the Rh–Rh pairs at 2.99 Å, all at 4.97 Å and 1/4 at 5.06 Å", "energy_meV_per_magnetic_atom": -3.7}, {"order": "spins opposed in none of the Rh–Rh pairs at 2.99 Å, all at 4.97 Å and all at 5.06 Å", "energy_meV_per_magnetic_atom": -3.3}, {"order": "parallel spins", "energy_meV_per_magnetic_atom": 0}, {"order": "spins opposed in all of the Rh–Rh pairs at 2.99 Å, all at 4.97 Å and half at 5.06 Å", "energy_meV_per_magnetic_atom": 7.8}]}, "ground_state": {"method": "r²SCAN", "program": "dft", "energy_above_hull_meV_per_atom": 0}, "notes_on_the_results": {"notes": ["By their coarse meshes of k-points, the list's energies can be several meV off.", "Spins are parallel out to 2.99 Å, and opposed in all of the Rh–Rh pairs at 4.97 Å and in none at 5.06 Å. The spins form alternating (001) layers, 4.9 Å apart.", "This is the lowest state found from nine collinear starts. The list's distances and energies, per Rh, are from rougher runs with fewer k-points, on the structure relaxed from parallel spins. With the two compared states relaxed and with the full k-points, this state lies 7.9 meV per Rh below parallel spins. The list leaves out further states, from −1.1 up.", "Without a U, the gap in r²SCAN of a compound with moments on an open d shell can be several times too narrow.", "The ground state leaves out spin–orbit coupling, which is strong on Rh, and can change or remove the moments, and with them the order and any gap."]}}